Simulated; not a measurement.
{"formula": "CaAgSb", "space_group": "P6_3mc", "property": "second-order optical susceptibility", "method": {"name": "r²SCAN perturbation theory to third order, for the electrons at low frequency with the ions held, on the structure from r²SCAN+rVV10", "program": "The DFT code, with our own scripts for the figures over directions", "known_error": "In our tests on CdTe, ZnGeP₂, GaAs and ZnO, whose gaps in r²SCAN are under 1.5 eV, the largest entries were 1.2, 1.2, 1.35 and 3.2 times those measured with infrared light (ZnO's by Zu et al., arXiv:2304.14532), and a smaller entry was far rougher."}, "notes": ["The response has local fields but no excitons, and keeps r²SCAN's own gap, which is about 0.4 eV on its k-mesh, though a mesh can miss the band edges.", "d is half of χ⁽²⁾, in Voigt's notation with x along a and z along c. Symmetry, and Kleinman's at low frequency, gives the entries that aren't listed, and all change sign in the inverted crystal.", "A powder's d is Kurtz and Perry's root mean square over orientations, which ignores phase matching. The largest d is a size, without its sign.", "If spin–orbit coupling, which this response leaves out, makes the real gap narrower than r²SCAN's is without it, the electrons' response is probably larger, and if it closes or inverts the gap these values don't hold.", "The remaining notes are on the crystal's structure and ground state.", "With spin–orbit coupling a gap in r²SCAN+rVV10 is usually too narrow, so it needn't be nearer the real one than the gap without."], "caution": "The crystal's structure or ground state is in some doubt; see the notes after the results.", "structure": {"cell": {"a": 4.718, "c": 7.642}, "sites": [["Ca", "2a", 0, 0, 0], ["Ag", "2b", "1/3", "2/3", 0.1928], ["Sb", "2b", "1/3", "2/3", 0.7847]], "relaxed_in": "r²SCAN+rVV10", "starting_structure": "a calculated one from the Open Quantum Materials Database"}, "values": {"powder_d_pm_per_V": 69.0, "largest_d_with_pump_and_harmonic_polarised_alike_pm_per_V": 117, "light_polarised_for_that_d": "along c", "d_pm_per_V": {"d33": -117, "d31": 66.0}, "refractive_indices_for_light_polarised": {"across c": 3.711, "along c": 3.69}, "miller_ratio_pm_per_V": 0.034}, "ground_state": {"method": "r²SCAN+rVV10", "program": "dft", "energy_above_hull_meV_per_atom": 6, "magnetic_order": "none"}, "notes_on_the_results": {"notes": ["Miller's ratio is the powder's d over the cube of the mean linear susceptibility. The run bounds its own numerical error at 0.13 pm/V in an entry of d.", "The remaining notes are on the crystal's structure and ground state.", "The crystal lies 6 meV per atom above another structure of this formula, one built by analogy with a form of CaAgAs, in space group P-62m.", "In r²SCAN+rVV10, a gap as narrow as this crystal's is often half the real one, or less."]}, "run_times": {"this_property": ["r²SCAN DFPT Raman tensors and χ⁽²⁾ with their ground state (6 atoms, 75 k-points, 1,764-point k-mesh for the density and further k-points of its own for the field's response): 6.8 min on 16 vCPUs (AMD EPYC)."]}}